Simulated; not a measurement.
{"formula": "DyCo4B", "space_group": "P6/mmm", "property": "Bader charges", "method": {"name": "r²SCAN, with Bader's analysis of the density", "program": "our DFT code", "known_error": "In our tests on ten compounds of lanthanides with 4f in the core, our DFT code's charge on the lanthanide was 0.03 to 0.08 e higher than VASP's, and no other element's differed by more."}, "notes": ["Sites are numbered by element in the order of the structure's list, and are given only where an element's atoms differ by 0.05 e or more.", "A Bader charge is not an oxidation state: in a salt it's usually smaller, and in an alloy it also counts how the atoms share the space.", "Our own script averages the atoms' charges, and gives any maximum of the density on a bond between two like atoms of a non-metal or metalloid to those atoms.", "Electrons between the atoms, as in an electride, count as an atom's unless the density has a maximum there.", "The remaining notes are on the crystal's structure and ground state.", "Dy is calculated as trivalent, with its 4f electrons held in the core, so their moment and levels are left out. Its PAW file is pslibrary's, regenerated with an added f projector that was set by agreement with VASP.", "r²SCAN puts the magnetic metals Cr, Fe and Co too low in energy beside many of their compounds, so one that has been made can seem unstable, most of all where that element is among its competing phases.", "r²SCAN can give a metal moments that are too large, or that the real one lacks, and can choose the wrong order."], "caution": "The crystal's structure or ground state is in some doubt; see the notes after the results.", "structure": {"cell": {"a": 5.006, "c": 6.756}, "sites": [["Dy", "1a", 0, 0, 0], ["Dy", "1b", 0, 0, 0.5], ["Co", "2c", "1/3", "2/3", 0], ["Co", "6i", 0.5, 0, 0.2859], ["B", "2d", "1/3", "2/3", 0.5]], "relaxed_in": "r²SCAN", "starting_structure": "a calculated one from the Materials Project"}, "values": {"mean_charges_e": {"Dy": 1.55, "Co": -0.26, "B": -0.51}, "charges_of_unlike_sites_e": {"Co1": -0.23, "Co2": -0.27}, "mean_basin_volumes_Å3": {"Dy": 14.9, "Co": 12.5, "B": 8.2}}, "ground_state": {"method": "r²SCAN", "program": "our DFT code", "energy_above_hull_meV_per_atom": 47, "magnetic_order_without_4f_moments": "ferromagnetic", "kind_of_order_is_decided_in_this_method": false}, "notes_on_the_results": {"notes": ["The remaining notes are on the crystal's structure and ground state.", "The magnetic order is undecided, since no other order was obtained on this structure.", "A distortion to a lower symmetry strains the crystal by up to 1.3% and shifts atoms by up to 0.03 Å, which is averaged out in the structure that is given."]}, "run_times": {"this_property": ["Our DFT code, r²SCAN single point with Bader charges (12 atoms, 800 k-points, spin-polarised): 70 s on 16 vCPUs (AMD EPYC)."]}}